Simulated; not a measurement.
{"formula": "Ba2CaS3", "space_group": "Immm", "property": "core-level binding energy in X-ray photoemission", "of": {"line": "S 2p3/2"}, "method": {"name": "HSE06 without the valence electrons' spin–orbit coupling, with a core electron taken out of one atom in a supercell of 48 atoms, and the valence electrons relaxed (ΔSCF)", "program": "dft", "known_error": "In our tests without moments, this calculation in HSE06 missed 25 measured lines of B to Ti by 0.45 eV on average, mostly on the low side."}, "notes": ["The hole leaves the supercell charged. The DFT code adds 0.40 eV for its periodic images, with the electrons' permittivity of 4.5 that it gives in r²SCAN.", "Counted from the valence band's top, an energy tells as much of that top as of the atom's charge, and a spectrum that is counted from the Fermi level would lie higher.", "The sites of S are numbered as the structure lists them, and a value without a site is the mean over its atoms.", "The energies are the calculation's own, with no measured line to set their scale. In the supercell, the DFT code's search for a lower state of the electrons was off. Satellites, vibrations and surfaces are left out.", "The remaining notes are on the crystal's structure and ground state.", "The gap in r²SCAN+rVV10 is typically 20 to 30% too narrow, by our tests."], "structure": {"cell": {"a": 4.321, "b": 6.219, "c": 13.119}, "sites": [["Ba", "4i", 0, 0, 0.3318], ["Ca", "2a", 0, 0, 0], ["S", "2d", 0.5, 0, 0.5], ["S", "4j", 0.5, 0, 0.1497]], "relaxed_in": "r²SCAN+rVV10", "starting_structure": "a calculated one from the Alexandria database"}, "values": {"binding_energy_from_the_valence_band_top_eV": 159.01, "binding_energy_from_the_valence_band_top_by_site_eV": {"S1": 158.95, "S2": 159.05}, "counted_from": "the valence band's top"}, "ground_state": {"method": "r²SCAN+rVV10", "program": "dft", "energy_above_hull_meV_per_atom": 62, "magnetic_order": "none"}, "notes_on_the_results": {"notes": ["The same calculation in plain r²SCAN gives a mean of 161.45 eV. Part of that difference is the core's own, and alike in all of the element's crystals."]}, "run_times": {"this_property": ["HSE06 single point (6 atoms, 36 k-points): 12 s on 16 vCPUs (Intel Xeon).", "r²SCAN DFPT permittivity and Born charges with their ground state (6 atoms, 120 k-points, further k-points of its own for the field's response): 7 s on 16 vCPUs (AMD EPYC).", "pydefect, image-charge correction: 2 s on 4 vCPUs (AMD EPYC).", "HSE06 ΔSCF core-level binding energy from a ground state and a spin-polarised core-hole run, 2 runs (48 atoms, 4 k-points): 19 to 20 min each on 32 vCPUs (Intel Xeon).", "r²SCAN+rVV10 single point (6 atoms, 32 k-points): 10 s on 4 vCPUs (Intel Xeon).", "r²SCAN single point (6 atoms, 32 k-points): 9 s on 4 vCPUs (Intel Xeon).", "r²SCAN ΔSCF core-level binding energy from a ground state and a spin-polarised core-hole run, 2 runs (48 atoms, 4 k-points): 27 to 88 s each on 16 vCPUs.", "Together these used 21 vCPU-hours."]}}